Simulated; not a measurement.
{"material": "amorphous SiO₂/largely crystalline HfO₂ with an oxide layer of 75% Ti and 25% C", "family": "dipole layers between amorphous silica and largely crystalline hafnia", "design": {"dopant": "Ti", "codopant": "C", "share": 25}, "added_cations_1e14_per_cm2": {"C": 1.81, "Ti": 5.44}, "method": "Learned potentials made this structure. NEP89 quenched the two films, and PET-MAD relaxed them, and then, with every mass set to 25 u, melted the middle of the stack at 5000 K, held it at 3200 K for 4.5 ps, cooled it to 1400 K in 9 ps and then to 100 K, and relaxed it. r²SCAN at 500 eV (PAW, Γ point, dipole correction) then relaxed it for up to 12 steps, towards 0.12 eV/Å. Atoms tagged 0 stayed where the potentials put them, and those tagged 2 moved as one body. The undoped stacks' and crystalline oxides' values were calculated beforehand in the DFT code, with the same PAW files. A threshold shift is the vacuum step of a blank, which is the same stack with a layer of HfO₂, less this stack's. In trials with C alone, no chain of bonds joined the silica to the hafnia in 12 of 16 cells. The shift of such a cell is that of two separate faces with the oxide between them, and not of a bonded gate stack. About half of the carbon was free CO₂.", "check_against_measurements": "This method missed its check: for six elements, differences between mean shifts were 0.32 V off, where 0.25 was allowed and predicting no change gives 0.44. That supports a large change's direction, and not its size. The other quantities are unchecked. No measured shift was compared for C. Measured with Ti alone, in other stacks: about +0.25 V for 1 nm of its oxide (Maeng et al., Applied Physics Letters 96, 082905, 2010).", "limits": "There is no silicon channel, gate metal or fixed charge, and the layer was put at the interface by hand. The potentials have no explicit long-range electrostatics. PET-MAD's energies favour large dipoles more than r²SCAN's do, so it probably exaggerates differences between layers. The slab's free faces can set its gap. The melt's height is fixed by an assumed volume for each oxide, which the added thickness mostly repeats.", "note": "This is one small glass. Its step scatters from glass to glass by 0.6 to 1.2 V, depending on the layer, so only the mean of many is a prediction. A state's shares are as the DFT code divides it among the atoms, and another division would give other shares.", "zero_of_the_shifts": "The blank only adds HfO₂ to HfO₂, which should shift nothing, yet its vacuum step lies 0.26 ± 0.05 V from that of the stack with no layer, for an unknown cause. So the zero of these shifts is unsure by about that much, and those from the blank were mostly more negative than the measured ones. This layer's mean shift is negative from the blank and positive from the stack with no layer, so the calculation doesn't show which way it moves a threshold.", "threshold_shift_of_all_cells_V": {"mean": -0.143, "standard_error": 0.059, "cells": 124, "mean_from_the_stack_with_no_layer": 0.131}, "r2SCAN": {"vacuum_step_hafnia_less_silica_eV": -0.762, "slab_gap_eV": 3.425, "highest_filled_state_shares": {"O": 0.95, "Si": 0.0, "Hf": 0.05, "Ti": 0.0, "C": 0.0}, "lowest_empty_state_shares": {"O": 0.2, "Si": 0.01, "Hf": 0.01, "Ti": 0.78, "C": 0.0}, "threshold_shift_V": -0.589, "largest_force_left_eV_per_angstrom": 1.654, "dopants": {"C": {"effective_coordination_number": 2.0, "oxygen_bond_angstrom": 1.167, "share_of_its_oxygens_on_Si": 0.0, "share_of_its_oxygens_on_Hf": 0.0}, "Ti": {"effective_coordination_number": 4.05, "oxygen_bond_angstrom": 1.834, "share_of_its_oxygens_on_Si": 0.33, "share_of_its_oxygens_on_Hf": 0.48}}, "Si_O_Si_bridges": 45, "oxygens_on_one_Si": 6, "O_O_bonds": 0}, "structure_from_the_learned_potentials": {"cell_angstrom": [10.5, 10.5, 29.0], "elements": "O O O O Si O O Si O Si O Si O O O O O Si Si O O Si Si Si O Si O O O Si O O O Si Si O O O Si O Si O O Si O Si O O Si O O O O O Si O O O O O O Si O Si Si O O O Si O O Si O O Hf O O O O O Hf O Hf Hf O O O Hf Hf O Hf Hf O O Hf Hf O O O O O O O O O Hf O O Hf Hf O O O O O O O Hf O O O Hf Hf Hf O Hf Hf O O O Hf O O O Hf O O O Hf O Hf O Hf O Ti O O O O O C Ti O Ti O O Ti O O C Ti O O O O O O Ti", "tags": "111010101100111010101010011111110101000001110000000000011001110011110001112212122212112122222111111122121221212212112121112111222212211221112122111111111111111111111111", "positions_angstrom": [[1.046, 7.162, 9.649], [7.605, 7.93, 9.913], [9.725, 3.82, 10.931], [5.884, 2.443, 5.523], [9.83, 2.278, 10.602], [0.564, 1.267, 5.438], [4.715, 5.145, 11.71], [8.22, 1.629, 8.323], [8.836, 5.858, 9.203], [3.658, 5.555, 10.551], [4.979, 0.571, 7.289], [3.121, 4.092, 7.706], [6.299, 9.545, 11.692], [0.689, 9.688, 10.03], [0.384, 9.727, 12.923], [8.508, 2.124, 5.284], [8.887, 9.596, 11.236], [9.2, 8.319, 5.9], [1.482, 8.593, 9.031], [8.0, 7.351, 5.294], [5.497, 0.838, 9.828], [5.835, 0.018, 8.542], [7.6, 8.636, 11.401], [1.862, 1.843, 8.8], [3.276, 1.653, 5.654], [4.264, 8.039, 8.968], [8.437, 1.886, 9.887], [3.488, 4.814, 9.118], [9.936, 6.154, 11.511], [0.984, 6.51, 11.132], [7.341, 4.855, 11.184], [1.494, 7.581, 12.208], [7.012, 6.582, 7.571], [8.862, 5.193, 10.691], [3.934, 6.487, 6.193], [3.02, 9.037, 9.244], [9.583, 1.3, 7.52], [5.411, 6.386, 5.499], [4.66, 1.943, 6.473], [0.157, 7.94, 5.251], [6.974, 6.236, 5.97], [10.203, 1.203, 11.795], [3.067, 1.796, 9.944], [6.002, 4.163, 11.896], [1.915, 0.639, 7.709], [9.534, 1.0, 5.916], [1.792, 3.168, 7.838], [2.84, 7.321, 5.334], [8.152, 7.243, 8.532], [7.395, 0.229, 8.135], [2.162, 9.77, 5.448], [4.149, 7.168, 7.635], [7.429, 4.682, 5.652], [3.195, 5.057, 6.418], [1.643, 8.293, 5.831], [5.333, 9.285, 14.15], [4.231, 7.042, 10.227], [9.048, 9.944, 5.649], [7.467, 2.858, 7.565], [7.782, 7.754, 12.759], [5.344, 2.856, 11.178], [5.561, 10.34, 12.932], [4.41, 3.12, 7.562], [1.981, 0.748, 6.063], [4.463, 1.553, 10.807], [0.514, 1.96, 9.607], [5.559, 8.954, 8.746], [4.298, 0.6, 12.138], [7.337, 3.072, 5.957], [9.196, 7.953, 7.503], [1.437, 8.235, 7.428], [10.388, 10.076, 11.393], [0.196, 4.35, 15.669], [0.449, 8.693, 20.108], [2.151, 0.576, 23.321], [0.398, 6.974, 23.745], [5.5, 3.677, 18.12], [2.154, 9.822, 21.737], [6.038, 9.17, 17.853], [5.652, 9.83, 21.733], [9.15, 0.577, 23.319], [5.651, 7.302, 21.934], [9.124, 10.19, 19.593], [5.651, 0.579, 23.318], [7.439, 6.049, 19.738], [9.189, 1.113, 18.067], [5.651, 2.052, 21.928], [7.406, 2.281, 18.224], [7.402, 8.416, 22.217], [7.402, 4.534, 23.69], [5.65, 5.829, 23.322], [0.402, 3.162, 22.219], [3.902, 4.533, 23.694], [0.393, 3.452, 20.096], [7.464, 7.574, 18.243], [0.361, 2.297, 18.458], [5.618, 1.22, 18.201], [3.86, 8.665, 19.783], [1.696, 9.062, 17.892], [2.135, 3.551, 18.142], [0.401, 4.532, 23.69], [9.152, 7.298, 21.924], [0.431, 0.773, 19.864], [7.404, 6.976, 23.744], [7.422, 0.785, 19.813], [7.402, 3.166, 22.216], [2.151, 7.295, 21.931], [7.372, 8.721, 20.016], [3.9, 8.414, 22.221], [9.112, 4.902, 19.576], [7.401, 9.784, 23.692], [0.4, 9.781, 23.688], [7.401, 3.502, 19.994], [2.151, 2.045, 21.929], [3.838, 0.728, 19.851], [3.878, 5.95, 19.87], [3.899, 6.975, 23.749], [5.69, 4.953, 19.616], [9.152, 2.048, 21.929], [9.028, 2.2, 14.077], [3.859, 3.438, 20.13], [2.13, 4.906, 19.628], [3.9, 3.165, 22.219], [2.198, 10.225, 16.314], [7.134, 7.906, 15.964], [2.114, 10.14, 19.623], [2.15, 5.825, 23.322], [5.65, 4.58, 21.735], [3.9, 1.725, 23.745], [3.902, 9.783, 23.694], [3.925, 2.315, 18.496], [7.4, 1.726, 23.742], [9.148, 9.825, 21.734], [3.517, 4.568, 15.231], [5.704, 10.203, 19.568], [9.152, 4.575, 21.733], [0.401, 1.723, 23.748], [9.197, 6.345, 17.98], [0.33, 7.486, 18.48], [9.204, 8.824, 18.129], [9.151, 5.828, 23.316], [9.23, 3.578, 18.077], [0.402, 8.411, 22.216], [2.153, 4.574, 21.738], [3.881, 7.299, 18.446], [9.885, 7.45, 14.668], [6.407, 3.827, 13.416], [6.46, 1.035, 13.576], [2.167, 6.482, 18.158], [1.978, 8.791, 14.958], [9.584, 4.582, 15.445], [0.894, 8.054, 13.838], [4.027, 7.898, 16.607], [9.977, 0.684, 14.118], [2.133, 1.087, 17.948], [0.763, 0.823, 15.362], [5.235, 9.068, 16.067], [5.582, 6.562, 18.225], [8.747, 9.952, 14.6], [2.763, 5.339, 14.834], [7.214, 2.457, 14.418], [4.118, 0.054, 16.2], [1.993, 6.109, 14.424], [7.141, 2.368, 16.177], [8.475, 4.814, 15.202], [0.371, 5.988, 19.881], [2.152, 5.38, 11.184], [8.215, 8.195, 14.528]]}, "structure_after_r2SCAN": {"cell_angstrom": [10.5, 10.5, 29.0], "elements": "O O O O Si O O Si O Si O Si O O O O O Si Si O O Si Si Si O Si O O O Si O O O Si Si O O O Si O Si O O Si O Si O O Si O O O O O Si O O O O O O Si O Si Si O O O Si O O Si O O Hf O O O O O Hf O Hf Hf O O O Hf Hf O Hf Hf O O Hf Hf O O O O O O O O O Hf O O Hf Hf O O O O O O O Hf O O O Hf Hf Hf O Hf Hf O O O Hf O O O Hf O O O Hf O Hf O Hf O Ti O O O O O C Ti O Ti O O Ti O O C Ti O O O O O O Ti", "tags": "111010101100111010101010011111110101000001110000000000011001110011110001112212122212112122222111111122121221212212112121112111222212211221112122111111111111111111111111", "positions_angstrom": [[1.033, 7.244, 9.686], [7.603, 7.899, 9.912], [9.716, 3.906, 10.916], [5.884, 2.443, 5.523], [9.822, 2.377, 10.559], [0.564, 1.267, 5.438], [4.659, 5.236, 11.668], [8.22, 1.629, 8.323], [8.889, 5.88, 9.156], [3.582, 5.603, 10.522], [4.979, 0.571, 7.289], [3.121, 4.092, 7.706], [6.226, 9.57, 11.522], [0.652, 9.767, 9.935], [0.17, 9.726, 12.755], [8.508, 2.124, 5.284], [8.773, 9.808, 10.95], [9.2, 8.319, 5.9], [1.469, 8.643, 9.011], [8.0, 7.351, 5.294], [5.528, 0.93, 9.772], [5.835, 0.018, 8.542], [7.596, 8.763, 11.308], [1.862, 1.843, 8.8], [3.276, 1.653, 5.654], [4.227, 8.073, 8.949], [8.432, 1.97, 9.865], [3.473, 4.837, 9.103], [9.897, 6.241, 11.506], [0.959, 6.561, 11.155], [7.312, 4.978, 11.084], [1.528, 7.562, 12.263], [7.012, 6.582, 7.571], [8.857, 5.274, 10.661], [3.934, 6.487, 6.193], [3.005, 9.104, 9.199], [9.583, 1.3, 7.52], [5.411, 6.386, 5.499], [4.66, 1.943, 6.473], [0.157, 7.94, 5.251], [6.974, 6.236, 5.97], [10.177, 1.277, 11.731], [3.07, 1.859, 9.895], [5.969, 4.296, 11.774], [1.915, 0.639, 7.709], [9.534, 1.0, 5.916], [1.792, 3.168, 7.838], [2.84, 7.321, 5.334], [8.152, 7.243, 8.532], [7.395, 0.229, 8.135], [2.162, 9.77, 5.448], [4.149, 7.168, 7.635], [7.429, 4.682, 5.652], [3.195, 5.057, 6.418], [1.643, 8.293, 5.831], [5.266, 9.469, 13.941], [4.117, 7.101, 10.214], [9.048, 9.944, 5.649], [7.467, 2.858, 7.565], [7.939, 8.046, 12.718], [5.344, 2.995, 11.029], [5.548, 10.466, 12.72], [4.41, 3.12, 7.562], [1.981, 0.748, 6.063], [4.479, 1.676, 10.708], [0.513, 2.011, 9.595], [5.546, 8.965, 8.765], [4.261, 0.732, 12.018], [7.337, 3.072, 5.957], [9.196, 7.953, 7.503], [1.437, 8.235, 7.428], [10.284, 10.155, 11.248], [0.147, 4.164, 15.486], [0.279, 9.361, 19.721], [1.987, 1.251, 22.936], [0.234, 7.65, 23.36], [5.376, 4.303, 17.732], [1.99, 10.498, 21.352], [5.99, 9.83, 17.506], [5.488, 10.505, 21.348], [8.986, 1.252, 22.934], [5.487, 7.978, 21.549], [9.004, 10.822, 19.209], [5.487, 1.255, 22.933], [7.263, 6.675, 19.384], [9.063, 1.722, 17.684], [5.487, 2.728, 21.543], [7.27, 2.878, 17.907], [7.238, 9.092, 21.832], [7.238, 5.21, 23.305], [5.487, 6.504, 22.937], [0.238, 3.837, 21.834], [3.738, 5.209, 23.309], [0.238, 4.107, 19.682], [7.328, 8.178, 17.927], [0.225, 2.939, 18.028], [5.466, 1.845, 17.865], [3.713, 9.324, 19.444], [1.498, 9.689, 17.531], [1.991, 4.18, 17.763], [0.237, 5.207, 23.305], [8.988, 7.973, 21.539], [0.313, 1.452, 19.447], [7.24, 7.652, 23.359], [7.298, 1.431, 19.454], [7.238, 3.842, 21.831], [1.987, 7.97, 21.546], [7.22, 9.379, 19.672], [3.736, 9.09, 21.836], [8.957, 5.535, 19.206], [7.237, 10.46, 23.307], [0.236, 10.457, 23.303], [7.232, 4.15, 19.634], [1.987, 2.72, 21.544], [3.673, 1.382, 19.492], [3.704, 6.598, 19.555], [3.735, 7.65, 23.364], [5.519, 5.577, 19.234], [8.988, 2.724, 21.545], [9.012, 2.509, 13.778], [3.716, 4.101, 19.734], [1.958, 5.538, 19.253], [3.736, 3.841, 21.834], [2.276, 10.686, 15.958], [7.085, 8.318, 15.771], [1.955, 10.796, 19.237], [1.987, 6.501, 22.938], [5.486, 5.256, 21.35], [3.736, 2.4, 23.36], [3.738, 10.459, 23.309], [3.781, 2.944, 18.118], [7.236, 2.402, 23.358], [8.985, 10.501, 21.349], [3.627, 5.016, 15.26], [5.566, 10.856, 19.225], [8.988, 5.25, 21.348], [0.237, 2.399, 23.363], [9.04, 6.946, 17.639], [0.166, 8.113, 18.097], [9.038, 9.431, 17.773], [8.987, 6.503, 22.932], [9.05, 4.19, 17.719], [0.238, 9.087, 21.831], [1.989, 5.249, 21.353], [3.702, 7.925, 18.178], [9.99, 7.926, 14.88], [6.371, 3.993, 13.292], [6.522, 1.148, 13.248], [2.019, 7.093, 17.787], [2.112, 9.294, 14.518], [9.642, 4.711, 15.189], [0.942, 8.295, 13.805], [3.748, 8.778, 16.42], [9.927, 0.959, 13.842], [2.073, 1.68, 17.494], [0.801, 1.147, 14.936], [5.155, 9.684, 15.803], [5.38, 7.209, 17.86], [8.675, 10.342, 14.514], [2.762, 5.74, 15.03], [7.203, 2.595, 14.145], [4.169, 0.711, 15.718], [1.874, 6.456, 14.788], [7.069, 2.72, 15.869], [8.664, 5.264, 14.859], [0.217, 6.644, 19.514], [2.078, 5.384, 11.14], [8.308, 8.558, 14.492]]}, "run_times": ["melt and quench of 2 cells with the learned potential PET-MAD, 64 runs (168 atoms): 2,254 to 6,858 s each on 4 vCPUs (AMD EPYC, Intel Xeon).", "r²SCAN relaxation, 124 runs (168 atoms): 97 to 1,110 s each on 16 vCPUs (AMD EPYC, Intel Xeon).", "HSE06 single point, 4 runs (168 atoms): 434 to 783 s each on 16 vCPUs (AMD EPYC, Intel Xeon)."]}